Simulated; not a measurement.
{"conductor": "Ir (fcc)", "boundary": "Σ5 (310)[001] symmetric tilt boundary", "disorientation_deg": 36.9, "guest": "C", "series": ["The resistance that guests add to the Σ5 (310)[001] symmetric tilt boundary of Ir (fcc)", "The resistance that C adds to conductors' grain boundaries"], "method": "Landauer transmission at zero bias between two semi-infinite perfect crystals, from plane-wave PAW DFT in our DFT code, in r²SCAN, PBEsol, LAK (the meta-GGA of Lebeda, Aschebrock and Kümmel) and PBEsol+SOC (with spin–orbit coupling), all on one structure. The junction's potential comes from a slab of 83 atoms, with about 15 Å or more of each crystal, k-points that span 38 Å or more, a Gaussian smearing of 0.1 eV and no search for lower electronic states. Each crystal's potential comes from a bulk run of its own. The plane waves fade out smoothly around 570 eV in r²SCAN, 390 eV in PBEsol, 570 eV in LAK and 390 eV in PBEsol+SOC. The conductance per area, G, is averaged over the electrons' energies at 300 K, with the atoms at rest, and is summed over 405 inequivalent k-points in r²SCAN, which the program refined. With G₁ and G₂ the perfect crystals' ballistic conductances, the specific resistance is 1/G − (1/G₁ + 1/G₂)/2, a formula that takes the arriving electrons' directions to be randomised. 1 fΩ m² is 10⁻¹⁵ Ω m². Those sizes and methods are of the cell with 4.28 guests per nm². The clean boundary has the same cutoffs, in its own repeat.", "structure_found_by": "The clean boundary is flat, ordered and at 0 K. 1,660 trials on interatomic potentials, ranked by the learned potential PET-MAD, proposed its forms. r²SCAN relaxed the best in a periodic bicrystal, whose boundaries are about 14 Å apart, and this is the lowest that ended soundly, or the simplest that ties with it. It was then set between two perfect crystals at r²SCAN's lattice, which were held at the offset of that bicrystal's grains, and r²SCAN relaxed the 20 Å between them again, in a slab with about 7 Å or more of each. At 1.07 guests per nm², a learned potential proposed the guest's sites, r²SCAN relaxed 7 of them, and the lowest sound one was taken. Each denser cell starts from that site in a smaller repeat, with no new search, so it needn't be the lowest form at its coverage, and whether it would form wasn't calculated. Every cell was relaxed as a bicrystal with guests at one of its two boundaries, whose grains could part and slide, and then between perfect crystals as the clean one was. The guests are an ordered array, and not a random one. The dilute guest had no moment over 0.1 μB, so no cell has spin.", "tests": "On 15 ordered grain boundaries in 11 conductors, 25 Å of each crystal in the slab changed the resistance by at most 0.5%. Relaxing a region about 10 Å thicker around each of those boundaries changed its resistance by at most 2%. As a second code, SIESTA with TBtrans repeated 200 of our smaller ordered boundaries in PBEsol, on the same structures and by the same formula. Of those, 95 had a guest, and 183 were drawn at random. It gave no result on 2 more. Our DFT code's whole resistance differed from SIESTA's by a median 1.3%, and by at most 20%. In seven null tests, in which the guest was the host's own atom in a shaken supercell, the resistance came within 1.5% of the clean boundary's, and our margin for a real change is twice that. Without the refined run, what the guests add in the main method moved by a median 0.2% of the clean boundary's resistance, and by at most 3%, in 51 cells of 19 cases. A null test at copper's coherent twin was then 3.6% off, so without that run the margin is 7% at a boundary that reflects under a tenth.", "lab_check": "We found no usable measurement of what a known amount of an impurity adds to a boundary's resistance. On elemental metals' clean boundaries this method missed its lab check, as in earlier studies, since real polycrystals resisted up to several times as much.", "the_dilute_site": {"about": "In r²SCAN, PBEsol and RPBE, on r²SCAN's structures, scaled to each method's lattice, at a fixed length and at 0 K. A negative energy favours the boundary over the guest's lowest site in the bulk. In 20 tests, twice the area moved such an energy by about 0.04 eV on average (3 to 6% of the mean size), and by 0.2 eV at most. The lab check above isn't of these energies.", "sort": "an added atom", "distance_from_the_boundary's_plane_A": 0.5, "segregation_energy_eV": {"r²SCAN": -1.92, "PBEsol": -1.85, "RPBE": -1.7}}, "by_coverage": [{"guests_per_nm2": 1.07, "guests'_spacing_along_their_rows_and_between_those_A": [9.8, 9.5], "doubts": ["Some of these results are doubtful; see the notes after them."], "results": {"r²SCAN": {"specific_resistance_fOhm_m2": 0.778, "conductance_per_fOhm_m2": 0.7891, "perfect_crystal's_ballistic_conductance_per_fOhm_m2": 2.05, "percent_of_channels_reflected": 61.4, "program's_estimate_of_the_k_sum's_error_in_the_conductance_percent": 0.9}, "PBEsol": {"specific_resistance_fOhm_m2": 0.77, "conductance_per_fOhm_m2": 0.7959, "perfect_crystal's_ballistic_conductance_per_fOhm_m2": 2.06, "percent_of_channels_reflected": 61.3, "program's_estimate_of_the_k_sum's_error_in_the_conductance_percent": 0.9}, "LAK": {"specific_resistance_fOhm_m2": 0.811, "conductance_per_fOhm_m2": 0.7645, "perfect_crystal's_ballistic_conductance_per_fOhm_m2": 2.01, "percent_of_channels_reflected": 62.0, "program's_estimate_of_the_k_sum's_error_in_the_conductance_percent": 0.7}, "PBEsol+SOC": {"specific_resistance_fOhm_m2": 0.807, "conductance_per_fOhm_m2": 0.7582, "perfect_crystal's_ballistic_conductance_per_fOhm_m2": 1.95, "percent_of_channels_reflected": 61.2, "program's_estimate_of_the_k_sum's_error_in_the_conductance_percent": 0.9}}, "clean_boundary's_specific_resistance_fOhm_m2": {"r²SCAN": 0.789, "PBEsol": 0.784, "LAK": 0.82, "PBEsol+SOC": 0.826}, "added_resistance_fOhm_m2": {"r²SCAN": -0.011, "PBEsol": -0.014, "LAK": -0.008, "PBEsol+SOC": -0.019}, "added_as_percent_of_the_clean": {"r²SCAN": -1, "PBEsol": -2, "LAK": -1, "PBEsol+SOC": -2}, "agreement": "The change is within our margin of 3% in every method.", "in_r²SCAN": {"guest's_neighbours_within_1.25_times_its_shortest_bonds_A": {"Ir": [2.01, 2.02, 2.02, 2.03, 2.06]}, "widening_over_the_clean_boundary_A": 0.06, "grains'_slide_from_the_start_A": 0.06, "largest_change_in_a_distance_under_3.5_A_from_the_start_A": 0.04, "guest's_Bader_charge_e": -0.59}, "notes_on_the_results": {"doubts": ["In r²SCAN and PBEsol and LAK and PBEsol+SOC this cell or the clean one lacks the second, refined self-consistent run, so their difference is less sure.", "In the transmission's longer slab r²SCAN leaves a force of 0.10 eV/Å on a relaxed atom."]}}, {"guests_per_nm2": 4.28, "guests'_spacing_along_their_rows_and_between_those_A": [3.8, 6.1], "doubts": ["Some of these results are doubtful; see the notes after them."], "results": {"r²SCAN": {"specific_resistance_fOhm_m2": 0.85, "conductance_per_fOhm_m2": 0.7466, "perfect_crystal's_ballistic_conductance_per_fOhm_m2": 2.04, "percent_of_channels_reflected": 63.5, "program's_estimate_of_the_k_sum's_error_in_the_conductance_percent": 0.8}, "PBEsol": {"specific_resistance_fOhm_m2": 0.823, "conductance_per_fOhm_m2": 0.764, "perfect_crystal's_ballistic_conductance_per_fOhm_m2": 2.06, "percent_of_channels_reflected": 62.8, "program's_estimate_of_the_k_sum's_error_in_the_conductance_percent": 0.8}, "LAK": {"specific_resistance_fOhm_m2": 0.897, "conductance_per_fOhm_m2": 0.7175, "perfect_crystal's_ballistic_conductance_per_fOhm_m2": 2.01, "percent_of_channels_reflected": 64.4, "program's_estimate_of_the_k_sum's_error_in_the_conductance_percent": 0.8}, "PBEsol+SOC": {"specific_resistance_fOhm_m2": 0.848, "conductance_per_fOhm_m2": 0.7346, "perfect_crystal's_ballistic_conductance_per_fOhm_m2": 1.95, "percent_of_channels_reflected": 62.3, "program's_estimate_of_the_k_sum's_error_in_the_conductance_percent": 0.9}}, "clean_boundary's_specific_resistance_fOhm_m2": {"r²SCAN": 0.789, "PBEsol": 0.784, "LAK": 0.82, "PBEsol+SOC": 0.826}, "added_resistance_fOhm_m2": {"r²SCAN": 0.061, "PBEsol": 0.039, "LAK": 0.078, "PBEsol+SOC": 0.022}, "added_as_percent_of_the_clean": {"r²SCAN": 8, "PBEsol": 5, "LAK": 9, "PBEsol+SOC": 3}, "agreement": "The change is within our margin of 3% in some of the methods.", "in_r²SCAN": {"guest's_neighbours_within_1.25_times_its_shortest_bonds_A": {"Ir": [1.94, 1.99, 1.99, 2.09, 2.16]}, "widening_over_the_clean_boundary_A": 0.18, "grains'_slide_from_the_start_A": 0.25, "largest_change_in_a_distance_under_3.5_A_from_the_start_A": 0.29, "guest's_Bader_charge_e": -0.61}, "notes_on_the_results": {"doubts": ["The methods differ by more than twofold on what the guest adds, so its size is unsettled.", "In r²SCAN and PBEsol and LAK and PBEsol+SOC this cell or the clean one lacks the second, refined self-consistent run, so their difference is less sure.", "In the transmission's longer slab r²SCAN leaves a force of 0.10 eV/Å on a relaxed atom."]}}], "the_boundary": {"about": "In r²SCAN, for the clean boundary in the periodic bicrystal. A bond joins atoms within 3.28 Å. An atom is disturbed if its neighbours lie, as a root mean square, over a tenth of the shortest bond from their places in either grain.", "lattice_constants_A": [3.845, 3.845, 3.845], "energy_J_m2": 1.66, "excess_volume_A3_per_A2": 0.41, "repeat's_area_A2": 23.4, "the_boundary's_plane_is": "a glide plane", "disturbed_atoms_per_nm2": 34.2, "net_bonds_missing_per_nm2": 25.7, "shortest_distances_A": {"bicrystal": {"Ir–Ir": 2.5}, "bulk": {"Ir–Ir": 2.72}}}, "structure_at_4.28_guests_per_nm2": {"guest's_place_among_the_atoms_between_counted_from_0": 16, "repeat_in_the_plane_A": [[3.845, 0.0, 0.0], [0.0, 6.0794, 0.0]], "lower_crystal": {"fills_the_heights_below_A": 3.849, "vectors_A": [[-3.845, 0.0, 0.0], [0.0, -6.0794, 0.0], [1.9225, -1.8238, 0.6079]], "atoms_A": [["Ir", 2.883, 2.431, 6.585]]}, "atoms_between_A": [["Ir", 2.883, 3.643, 4.163], ["Ir", 0.961, 1.824, 4.753], ["Ir", 2.883, -0.004, 5.372], ["Ir", 0.961, 4.254, 5.977], ["Ir", 2.883, 2.421, 6.591], ["Ir", 0.961, 0.612, 7.193], ["Ir", 2.883, 4.859, 7.791], ["Ir", 0.961, 3.04, 8.419], ["Ir", 2.883, 1.228, 9.025], ["Ir", 0.961, 5.486, 9.612], ["Ir", 2.883, 3.644, 10.225], ["Ir", 0.961, 1.827, 10.842], ["Ir", 2.883, -0.011, 11.425], ["Ir", 0.961, 4.23, 11.96], ["Ir", 2.883, 2.768, 12.859], ["Ir", 0.961, 0.396, 13.297], ["C", 2.883, 0.897, 13.384], ["Ir", 0.961, 3.814, 14.508], ["Ir", 2.883, 5.755, 15.076], ["Ir", 0.961, 1.482, 15.771], ["Ir", 2.883, 3.283, 16.288], ["Ir", 0.961, 5.104, 16.857], ["Ir", 2.883, 0.875, 17.512], ["Ir", 0.961, 2.695, 18.128], ["Ir", 2.883, 4.507, 18.719], ["Ir", 0.961, 0.252, 19.309], ["Ir", 2.883, 2.067, 19.936], ["Ir", 0.961, 3.901, 20.552], ["Ir", 2.883, 5.711, 21.138], ["Ir", 0.961, 1.464, 21.759], ["Ir", 2.883, 3.29, 22.362], ["Ir", 0.961, 5.117, 22.984], ["Ir", 2.883, 0.857, 23.573]], "upper_crystal": {"fills_the_heights_above_A": 23.885, "vectors_A": [[3.845, 0.0, 0.0], [0.0, 6.0794, 0.0], [-1.9225, 1.8238, 0.6079]], "atoms_A": [["Ir", 2.883, 5.724, 21.149]]}}, "run_times": ["r²SCAN relaxation between two leads, in our DFT code (56 atoms): 14 s on one H200.", "r²SCAN relaxation of a bicrystal and its third vector, in our DFT code, 2 runs (176 to 177 atoms): 140 to 1,125 s each on 32 vCPUs (AMD EPYC 9755).", "r²SCAN relaxation between two leads, in our DFT code (225 atoms): 30 s on one H100.", "r²SCAN transmission in our DFT code (329 atoms): 436 s on one H100.", "PBEsol transmission in our DFT code (329 atoms): 329 s on one H100.", "LAK transmission in our DFT code (329 atoms): 470 s on one H100.", "PBEsol+SOC transmission in our DFT code, 3 runs (82 to 329 atoms): 136 to 4,118 s each on one H100.", "r²SCAN transmission in our DFT code, 2 runs (82 to 83 atoms): 663 to 889 s each on 32 vCPUs (AMD EPYC 9755).", "PBEsol transmission in our DFT code, 2 runs (82 to 83 atoms): 516 to 776 s each on 32 vCPUs (AMD EPYC 9755, Intel Xeon).", "LAK transmission in our DFT code, 2 runs (82 to 83 atoms): 1,115 to 2,037 s each on 32 vCPUs (AMD EPYC 9755, Intel Xeon).", "r²SCAN relaxation of a bicrystal and its third vector, in our DFT code, 2 runs (44 to 45 atoms): 36 to 162 s each on 16 vCPUs (Intel Xeon, Intel Xeon 6975P-C).", "r²SCAN relaxation between two leads, in our DFT code (57 atoms): 235 s on 32 vCPUs (Intel Xeon)."]}